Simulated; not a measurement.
{"formula": "KAgCr2O7", "space_group": "Pnma", "property": "electric field gradients and quadrupole couplings", "method": {"name": "r²SCAN", "program": "dft", "known_error": "In our tests on 74 crystals, 83 quadrupole couplings of various elements lay typically 10% from the measured ones, and within 25% four times in five, though small ones can be far off."}, "notes": ["The gradients are for atoms at rest. Vzz is the tensor's principal value of largest size. A coupling is the size of eQVzz/h, for the isotope's tabulated quadrupole moment Q (Stone, IAEA, INDC(NDS)-0833, 2021). A site's number counts its element's sites in the structure's order.", "The remaining notes are on the crystal's structure and ground state.", "The gap in r²SCAN is typically 20 to 30% too narrow, by our tests."], "caution": "Some of these results are doubtful; see the notes after them.", "structure": {"cell": {"a": 15.179, "b": 5.82, "c": 7.446}, "sites": [["K", "4c", 0.2106, 0.25, 0.1455], ["Ag", "4c", 0.4512, 0.25, 0.3437], ["Cr", "4c", 0.1462, 0.25, 0.6766], ["Cr", "4c", 0.4425, 0.25, 0.8064], ["O", "4c", 0.0418, 0.25, 0.5725], ["O", "4c", 0.223, 0.25, 0.5305], ["O", "4c", 0.3615, 0.25, 0.9424], ["O", "8d", 0.057, 0.5208, 0.1794], ["O", "8d", 0.1513, 0.0223, 0.8033]], "relaxed_in": "r²SCAN", "starting_structure": "a measured one from the Crystallography Open Database"}, "values": {"sites": {"K": {"Vzz_1e21_V_per_m2": -1.27, "asymmetry": 0.72, "Vzz_axis": "at 39° to its shortest bond (to O)", "isotope": "39K", "quadrupole_coupling_size_MHz": 1.85, "highest_NQR_line_MHz": 1.0}, "Ag": {"Vzz_1e21_V_per_m2": 6.69, "asymmetry": 0.28}, "Cr1": {"Vzz_1e21_V_per_m2": 3.68, "asymmetry": 0.1, "isotope": "53Cr", "quadrupole_coupling_size_MHz": 13.3, "highest_NQR_line_MHz": 6.68}, "Cr2": {"Vzz_1e21_V_per_m2": 3.84, "asymmetry": 0.05, "isotope": "53Cr", "quadrupole_coupling_size_MHz": 13.9, "highest_NQR_line_MHz": 6.98}, "O1": {"Vzz_1e21_V_per_m2": 4.96, "asymmetry": 0.23, "isotope": "17O", "quadrupole_coupling_size_MHz": 3.07, "highest_NQR_line_MHz": 0.911}, "O2": {"Vzz_1e21_V_per_m2": -3.97, "asymmetry": 0.7, "isotope": "17O", "quadrupole_coupling_size_MHz": 2.46, "highest_NQR_line_MHz": 0.683}, "O3": {"Vzz_1e21_V_per_m2": -4.0, "asymmetry": 0.73, "isotope": "17O", "quadrupole_coupling_size_MHz": 2.48, "highest_NQR_line_MHz": 0.686}, "O4": {"Vzz_1e21_V_per_m2": 5.68, "asymmetry": 0.96, "isotope": "17O", "quadrupole_coupling_size_MHz": 3.52, "highest_NQR_line_MHz": 0.936}, "O5": {"Vzz_1e21_V_per_m2": 5.9, "asymmetry": 0.99, "isotope": "17O", "quadrupole_coupling_size_MHz": 3.65, "highest_NQR_line_MHz": 0.968}}}, "ground_state": {"method": "r²SCAN", "program": "dft", "energy_above_hull_meV_per_atom": 0, "magnetic_order": "none"}, "notes_on_the_results": {"notes": ["Where the asymmetry is near 1, Vzz's sign and axis say little."]}, "run_times": {"this_property": ["r²SCAN single point with electric field gradients (44 atoms, 60 k-points): 31 s on 16 vCPUs (AMD EPYC)."]}}